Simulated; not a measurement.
{"material": "Pm-3n V₃Sn(100) on P4/nmm ZrS(001)", "family": "joints between two conductors", "design": {"substrate": "ZrS", "film": "V3Sn", "fit": 1}, "method": "One abrupt interface between two stoichiometric slabs in vacuum, at 0 K, with the film strained to the substrate. Indices are on the axes of each space group's standard setting. Each crystal was relaxed beforehand in r²SCAN+rVV10 in VASP. The learned potential PET-MAD ranked its faces and endings, and with D3 chose the arrangement, and but for magnetic metals and some other magnets set the film's thinning and inner displacements and each slab's far face, which DFT holds as they are. r²SCAN+rVV10 in our DFT code (PAW, 480 eV, dipole correction) relaxed up to 6 Å on each side of the interface, and the same atoms of each slab alone, for up to three pairs of endings. The values are those of the pair with the highest work of separation less the cost of its two cuts, which is the potential's less what the bare slabs gain in DFT.", "check_against_measurements": {"summary": "The works were compared with published values for 30 pairs. The 6 pairs of solid elements, whose values rest on estimated surface energies, were 0.27 J/m² off (root mean square), but the 24 of a metal on a carbide, nitride or boride, mostly measured as liquid drops and then raised by 28% (the median by which the solid metals' calculated surface energies exceed their liquids' measured surface tensions), were 1.3 J/m² too high on average, and their differences hardly beat predicting none (1.15 against 1.26 J/m²). The work functions of 41 faces, nearly all of elements, were 0.31 eV off, and 0.11 eV too low on average. Works between other compounds, and the distance, are unchecked. About a fifth of the library was added after this comparison: most of its magnets, ordered alloys and semimetals, every crystal of over 24 atoms, and those with Pr, Nd or a noble gas.", "properties": {"work of separation": {"bar": "missed, with an error in a change of 1.18 J/m², against a bar of 0.45 and 1.44 for predicting no change", "least_change_taken_as_resolved": "1.45 J/m²"}, "contact potential": {"bar": "missed, with an error in a change of 0.41 eV, against a bar of 0.30 and 0.82 for predicting no change", "least_change_taken_as_resolved": "0.45 eV"}}}, "warnings": ["Nothing tests how far the two crystals would react in time, or whether this interface could be grown. Other faces, endings or oxygen contents can give very different values."], "substrate": {"formula": "ZrS", "space_group": "P4/nmm", "lattice_lengths_A": [3.592, 3.592, 5.526], "face": "(001)", "cells_in_the_ending": 1, "outer_planes_before_relaxing": "S, Zr at 0.6 Å, Zr at 2.7 Å", "on_the_relaxed_bare_face": "each element's outermost atom lies at a depth of 0.0 Å for S and 0.7 Å for Zr", "bare_work_function_eV": 3.33}, "film": {"formula": "V3Sn", "space_group": "Pm-3n", "lattice_lengths_A": [4.928, 4.928, 4.928], "face": "(100)", "cells_in_the_ending": 1, "outer_planes_before_relaxing": "V, V₂Sn at 1.2 Å, V at 2.5 Å", "on_the_relaxed_bare_face": "each element's outermost atom lies at a depth of 0.0 Å for V and 0.8 Å for Sn", "note": "The lattice lengths are the unstrained crystal's, and the bare levels the strained film's.", "bare_work_function_eV": 3.81}, "fit": "1 cell of V₃Sn(100) on 2 of ZrS(001), with [001] along [110], in 25.8 Å² and 44 atoms; the film is strained by +3.1% and +3.1% in the plane and −2.4% along its normal", "values": {"work_of_separation_J_per_m2": 1.96, "shortest_distance_across_A": 2.18, "contact_potential_eV": 0.48}, "standard_errors": {}, "definitions": {"work_of_separation_J_per_m2": "The energy to part the interface into two relaxed slabs, with the film still strained.", "shortest_distance_across_A": "The shortest distance between an atom of the substrate and one of the film.", "contact_potential_eV": "The film's work function less the substrate's, on the bare faces that join."}, "search": ["the learned potential PET-MAD, with D3's dispersion, relaxed 32 placings of 2 pairs of endings, and has a work of separation of 2.06 J/m² for this one", "ZrS ends, before relaxing and in one cell of its face, in S, Zr at 0.6 Å, Zr at 2.7 Å", "V₃Sn ends, before relaxing and in one cell of its face, in V, V₂Sn at 1.2 Å, V at 2.5 Å"], "other_endings": ["in the same DFT with V₃Sn ending in V₂Sn, V at 1.2 Å, V₂Sn at 2.5 Å, which ranks 0.39 J/m² behind: contact potential +1.10 eV and work of separation 1.60 J/m², with a bare work function of 4.43 eV for V₃Sn and V–S nearest across (its joined cell's furthest atom, of Sn, moved 0.26 Å)"], "bonding": "shortest distance across 2.18 Å (V–S, the film's atom first); contacts within 1.17 times their covalent radii and 0.7 Å of both atoms' shortest: V–S 11.6 per nm² at 2.18–2.58 Å, V–Zr 7.8 per nm² at 2.99 Å, Sn–Zr 3.9 per nm² at 3.09 Å", "structure": {"cell_A": [[3.592, 3.592, 0.0], [-3.592, 3.592, 0.0], [0.0, 0.0, 40.32]], "symbols": "S Zr Zr S S Zr Zr S S Zr Zr S S Zr Zr S S Zr Zr S S Zr Zr S V V Sn V V V Sn V V V Sn V V V Sn V V V Sn V", "substrate_atoms": 24, "positions_from_the_learned_potential_A": [[-1.8, 3.58, 6.69], [-0.01, 1.79, 7.42], [-1.8, 3.58, 9.36], [0.0, 1.79, 10.07], [-1.8, 3.59, 12.39], [0.0, 1.8, 13.01], [-1.8, 3.59, 15.08], [0.0, 1.8, 15.7], [-1.76, 3.62, 18.08], [-0.01, 1.77, 18.8], [-1.85, 3.51, 20.97], [0.05, 1.82, 21.52], [1.79, 3.58, 6.69], [-0.01, 5.38, 7.42], [1.8, 3.58, 9.36], [0.0, 5.38, 10.07], [1.8, 3.59, 12.39], [0.0, 5.39, 13.01], [1.8, 3.59, 15.08], [0.0, 5.39, 15.7], [1.78, 3.59, 18.06], [0.04, 5.45, 18.32], [1.88, 3.65, 20.79], [-0.06, 5.31, 20.74], [-0.73, 2.44, 33.15], [0.68, 1.05, 33.17], [1.77, 3.55, 33.63], [-0.04, 5.34, 32.16], [0.87, 2.65, 30.99], [2.66, 4.44, 31.0], [-1.83, 3.54, 30.95], [-0.03, 5.33, 29.83], [-0.88, 2.6, 28.57], [0.84, 0.88, 28.57], [1.77, 3.54, 28.57], [-0.04, 5.32, 27.38], [0.81, 2.57, 26.25], [2.7, 4.47, 26.21], [-1.84, 3.52, 26.16], [-0.05, 5.32, 25.06], [-1.04, 2.62, 23.64], [-2.75, 4.33, 23.64], [1.71, 3.48, 23.85], [0.01, 5.37, 22.94]], "relaxed_positions_A": [[-1.8, 3.58, 6.69], [-0.01, 1.79, 7.42], [-1.8, 3.58, 9.36], [0.0, 1.79, 10.07], [-1.8, 3.59, 12.39], [0.0, 1.8, 13.01], [-1.8, 3.59, 15.08], [0.0, 1.8, 15.7], [-1.69, 3.69, 18.03], [-0.08, 1.71, 18.7], [-1.93, 3.44, 20.93], [0.03, 1.81, 21.46], [1.79, 3.58, 6.69], [-0.01, 5.38, 7.42], [1.8, 3.58, 9.36], [0.0, 5.38, 10.07], [1.8, 3.59, 12.39], [0.0, 5.39, 13.01], [1.8, 3.59, 15.08], [0.0, 5.39, 15.7], [1.73, 3.54, 18.08], [0.13, 5.54, 18.34], [1.85, 3.64, 20.77], [-0.15, 5.22, 20.7], [-0.63, 2.55, 33.18], [0.78, 1.16, 33.19], [1.86, 3.65, 33.65], [0.06, 5.45, 32.19], [0.97, 2.76, 31.02], [2.75, 4.54, 31.02], [-1.73, 3.65, 30.97], [0.07, 5.43, 29.85], [-0.78, 2.71, 28.6], [0.94, 0.99, 28.6], [1.87, 3.64, 28.6], [-0.01, 5.35, 27.4], [0.84, 2.61, 26.33], [2.72, 4.49, 26.14], [-1.8, 3.56, 26.17], [0.0, 5.37, 25.08], [-1.08, 2.55, 23.66], [-2.81, 4.28, 23.66], [1.65, 3.42, 23.85], [0.0, 5.36, 22.87]], "largest_force_eV_per_A": 0.066}, "run_times": ["structure search with the learned potential PET-MAD and D3 (44 atoms): 150 s on 16 vCPUs (Intel Xeon).", "r²SCAN+rVV10 relaxation of a slab in our DFT code, 5 runs (20 to 44 atoms): 26 to 120 s each on 16 vCPUs (AMD EPYC, Intel Xeon).", "r²SCAN+rVV10 single point of a slab in our DFT code, 5 runs (20 to 44 atoms): 13 to 98 s each on 16 vCPUs (AMD EPYC, Intel Xeon)."]}